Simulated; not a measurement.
{"formula": "TaCl5", "space_group": "C2/m", "property": "relaxed structure and ground state", "method": {"name": "r²SCAN0", "program": "dft", "in_general": "The crystal is relaxed with density functional theory in a plane-wave PAW code, using r²SCAN0, a hybrid of r²SCAN with a quarter of exact exchange, with spin. DFT starts from a learned potential's guess (PET-MAD or PET-OMat) where that lies near the starting structure, and from the starting structure too where the guess goes far. A few collinear magnetic orders are tried wherever a moment survives, and the relaxation keeps the starting symmetry unless such an order lowers it. All this is at 0 K, for perfectly ordered crystals, without zero-point energy, spin–orbit coupling, a Hubbard U or long-range dispersion forces. Here r²SCAN relaxes each crystal first and searches its magnetic orders. r²SCAN0 then relaxes it again on a coarser k-mesh, and its energy is corrected to the usual mesh by the change that r²SCAN shows between the two. In HSE06, where we tested it, that leaves an error of about 2 meV per atom in an insulator, and up to 20 in a metal. Where both functionals give a crystal no moments and a gap of over 0.15 eV, and r²SCAN shows that the coarser mesh displaces its structure, that is corrected in the same way."}, "values": {"volume_Å3_per_atom": 28.89, "density_g_per_cm3": 3.43, "formation_energy_eV_per_atom": -1.608, "band_gap_eV": 5.04, "least_direct_gap_eV": 5.05, "magnetic_order": "none"}, "structure": {"cell": {"a": 18.966, "b": 18.126, "c": 6.052, "beta": 90.63}, "sites": [["Ta", "4g", 0, 0.109, 0], ["Ta", "8j", 0.1668, 0.3909, 0.4777], ["Cl", "4i", 0.0494, 0, 0.2176], ["Cl", "4i", 0.2838, 0, 0.7363], ["Cl", "4i", 0.3827, 0, 0.3087], ["Cl", "8j", 0.0536, 0.1877, 0.2357], ["Cl", "8j", 0.0688, 0.4033, 0.2534], ["Cl", "8j", 0.0981, 0.0966, 0.7829], ["Cl", "8j", 0.1132, 0.3124, 0.7103], ["Cl", "8j", 0.2205, 0.3123, 0.2454], ["Cl", "8j", 0.2351, 0.0966, 0.2984]], "relaxed_in": "r²SCAN0", "starting_structure": "a measured one from the Crystallography Open Database", "before_relaxation": {"space_group": "C2/m", "cell": {"a": 18.278, "b": 17.766, "c": 5.85, "beta": 90.62}, "sites": [["Ta", "4g", 0, 0.1106, 0], ["Ta", "8j", 0.1667, 0.3893, 0.4772], ["Cl", "4i", 0.052, 0, 0.225], ["Cl", "4i", 0.2806, 0, 0.7446], ["Cl", "4i", 0.3858, 0, 0.3014], ["Cl", "8j", 0.056, 0.1915, 0.2408], ["Cl", "8j", 0.0651, 0.4019, 0.244], ["Cl", "8j", 0.1021, 0.0974, 0.7735], ["Cl", "8j", 0.1109, 0.3089, 0.7155], ["Cl", "8j", 0.2226, 0.3087, 0.2389], ["Cl", "8j", 0.2316, 0.0976, 0.2893]]}}, "measured": ["Measured at 193 K: a = 18.278 Å, b = 17.766 Å, c = 5.850 Å and β = 90.62° (Rabe and Müller, Zeitschrift für Kristallographie - New Crystal Structures 215, 1, 2000; COD 8101222). The relaxed volume is 9.5% larger. In the measured cell, the relaxed fractional coordinates put every atom within 0.10 Å of its measured place."], "notes_on_the_results": {"notes": ["Relaxed TaCl₅: space group C2/m, 36 atoms in the primitive cell, 28.89 Å³ per atom, 3.43 g/cm³", "Neighbours: Ta1 and Ta2 have 6 Cl at 2.25 to 2.55 Å [TaCl₆ octahedron, uneven bonds, angles 78 to 102°]. Cl1, Cl2 and Cl3 have 2 Ta at 2.55 Å (102° apart). Cl4, Cl5, Cl6, Cl7, Cl8 and Cl9 have 1 Ta at 2.25 to 2.30 Å. The shortest Ta–Ta distance is 3.95 Å.", "The strongest bonds, judged by their lengths, form separate Ta₂Cl₁₀ groups, and the shortest contact between those is Cl–Cl at 3.78 Å.", "Formation energy: −1.608 eV per atom, from bcc Ta (space group Im-3m) and Cl₂ molecules.", "Magnetism: no moments.", "r²SCAN had relaxed the crystal to 28.70 Å³ per atom.", "Band gap (r²SCAN0): 5.04 eV, indirect, from Γ to the zone-boundary point k = (1, 0, 0). The least direct gap is 5.05 eV, at Γ. On this structure r²SCAN's gap is 3.17 eV, and its least direct gap is 3.18 eV. Here k is in the reciprocal axes of the conventional cell."]}, "run_times": {"this_calculation": ["The learned potential PET-MAD, first guess at the structure, which DFT may not use (36 atoms): 17 s on 4 vCPUs (AMD EPYC).", "r²SCAN single point, 2 runs (36 atoms): 11 s (12 k-points, spin-polarised) and 13 s (40 k-points) on 16 vCPUs (AMD EPYC).", "r²SCAN single point (36 atoms, 4 k-points): 10 s on 4 vCPUs (AMD EPYC).", "r²SCAN relaxation, 2 runs (36 atoms): 15 s (40 k-points, 2 steps) and 24 s (12 k-points, 7 steps) on 16 vCPUs (AMD EPYC).", "r²SCAN0 relaxation (36 atoms, 4 k-points, 7 steps): 90 s on 16 vCPUs (AMD EPYC).", "r²SCAN single point with band energies, 2 runs (36 atoms, 12 k-points): 11 s (bands at 20 k-points) and 13 s (bands at 24 k-points) on 16 vCPUs (AMD EPYC).", "r²SCAN0 single point with band energies (36 atoms, 6 k-points, bands at 1 k-point): 94 s on 32 vCPUs (Intel Xeon).", "Together these used 99 vCPU-minutes."]}}